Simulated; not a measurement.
{"formula": "IrAu2Sn4", "space_group": "C2/m", "property": "electric field gradients and quadrupole couplings", "method": {"name": "r²SCAN", "program": "dft", "known_error": "These runs use's own PAW data, which differ from the ground state's."}, "notes": ["The gradients are for atoms at rest. Vzz is the tensor's principal value of largest size. A coupling is the size of eQVzz/h, for the isotope's tabulated quadrupole moment Q (Stone, IAEA, INDC(NDS)-0833, 2021). A site's number counts its element's sites in the structure's order.", "Spin–orbit coupling is left out, which can move the gradients at and beside Ir, Au and Sn. In our tests it moved some heavy elements' by next to nothing, and Bi's in Bi₂Se₃ by over half."], "caution": "Some of these results are doubtful; see the notes after them.", "values": {"sites": {"Ir": {"Vzz_1e21_V_per_m2": 7.37, "asymmetry": 0.5, "isotope": "191Ir", "quadrupole_coupling_size_MHz": 145, "highest_NQR_line_MHz": 75.7}, "Au": {"Vzz_1e21_V_per_m2": -20.4, "asymmetry": 0.18, "Vzz_axis": "towards a neighbouring Ir", "isotope": "197Au", "quadrupole_coupling_size_MHz": 270, "highest_NQR_line_MHz": 136}, "Sn1": {"Vzz_1e21_V_per_m2": -15.5, "asymmetry": 0.87}, "Sn2": {"Vzz_1e21_V_per_m2": 24.0, "asymmetry": 0.35}}}, "structure": {"cell": {"a": 13.004, "b": 4.148, "c": 6.806, "beta": 119.98}, "sites": [["Ir", "2a", 0, 0, 0], ["Au", "4i", 0.2587, 0, 0.2716], ["Sn", "4i", 0.1019, 0, 0.4539], ["Sn", "4i", 0.3813, 0, 0.0383]], "relaxed_in": "r²SCAN", "starting_structure": "a calculated one from the Alexandria database"}, "ground_state": {"method": "r²SCAN", "program": "dft", "energy_above_hull_meV_per_atom": 31, "magnetic_order": "none"}, "notes_on_the_results": {"notes": ["By Löwdin's projections in the DFT code, Au's d orbitals hold 9.59 electrons, and dxy + dx²−y² − (dxz + dyz)/2 − dz² is +0.02, with z along the axis of Vzz. These counts move charge from anions to cations, so they compare only between sites with like neighbours, and to about 0.03 electron. A positive imbalance makes Vzz more positive, but uneven p orbitals, which aren't counted, often outweigh it.", "The gradient at Au is less sure than the known error says. Those of linear gold(I) were 11 to 38% too small, and those of square-planar gold(III) up to 1.9 mm/s off, most of all where the measured one is near zero.", "The gradient at Ir is less sure than the known error says.", "At Ir, Sn1 and Sn2, a coarser mesh of k-points may change the gradient by up to a quarter, or by 0.04 × 10²¹ V/m² where it is small.", "Where the asymmetry is near 1, Vzz's sign and axis say little."]}, "run_times": {"this_property": ["r²SCAN single point with electric field gradients (7 atoms, 2,560 k-points): 63 s on 16 vCPUs (Intel Xeon).", "r²SCAN single point with electric field gradients on a coarser k-mesh as a check (7 atoms, 1,296 k-points): 2.4 min on 4 vCPUs (Intel Xeon).", "r²SCAN single point (7 atoms, 640 k-points): 13 s on 16 vCPUs (AMD EPYC).", "Together these used 30 vCPU-minutes."]}}